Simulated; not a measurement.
{"material": "Re(0001) on SrO-ended SrTiO₃(001) (cubic perovskite structure)", "family": "metal films on oxides and halides", "design": {"metal": "Re(0001)", "substrate": "SrTiO3(001):SrO"}, "interface": "Re(0001) on SrO-ended SrTiO₃(001) (cubic perovskite structure)", "metal_structure": "hcp", "model": "A clean film on a clean face, at 0 K. It is strained to a common cell with at least six of its atoms to a layer, and never to a smaller one or a multiple of that, even where the two lattices match, so it usually meets the face at many different sites. The work of adhesion is the work to part them, or twice the metal's surface energy if that is less. The contact angle follows from it by the Young–Dupré equation.", "method": "r²SCAN+rVV10 with PAW at 450 eV, in the DFT code. The learned potential PET-MAD searched for the face's reconstruction and the film's placing, and DFT relaxed the lowest that it found, with the ceramic's lower half held and the film's outer layers rigid. There is no dipole correction. Each material's crystal and surface energy, and an insulator's band edges, were calculated once beforehand, and aren't among this design's timed runs.", "check_against_measurements": {"summary": "The work of adhesion was compared with published wetting, mostly read at second hand (Harding 1970, Ogino 1973, Li 1992, Gladkikh 2015, and others). Nearly all is of liquid drops, whose works were divided by 0.78, the median ratio of the liquids' measured tensions to the calculated surface energies. On 46 pairs, changes were 0.73 J/m² off, against 0.84 for predicting none, but changes of substrate alone were no better than predicting none, and Fe, Co and Ni on silica came out about 1 J/m² too low. So the least change is supported only for a change of metal. A single contact angle, fitted to all pairs, does better, at 0.60. Pairs that reacted in the laboratory were left out, though some are allowed here, such as Ti on MgO. The angle was not scored, and the height and the barrier are unchecked. Three pairs that were found later, on Y₂O₃ and BaTiO₃, were missed by 0.4 to 0.6 J/m², and leave those figures nearly as they are. Only 16 of the listed crystals were compared, so the rest are unchecked, as are films of Sb, Bi and compounds.", "properties": {"work of adhesion": {"bar": "missed, with an error in a change of 0.73 J/m² where at most 0.45 was allowed, and 73% of signs right where 80% were needed", "least_change_taken_as_resolved": "0.8 J/m²"}}, "failed": {"a work of adhesion's change between two substrates": "an error in a change of 0.68 J/m², against a bar of 0.45 and 0.60 for predicting no change"}}, "warnings": ["A barrier below about 1 eV may be no barrier at all, since r²SCAN's Fermi level stops near its own conduction edge, which lies up to 0.8 eV below HSE06's.", "There is no Hubbard U, and no spin unless the metal is a magnet, so electrons that pass to the oxide's cations are poorly described."], "caution": "Some of these results are doubtful; see the notes after them.", "work_of_adhesion_J_per_m2": 1.11, "work_to_part_J_per_m2": 1.11, "work_to_part_before_sides_relax_J_per_m2": 2.42, "work_to_part_by_PET_MAD_J_per_m2": 0.84, "given_back_as_sides_relax_J_per_m2": {"film": 0.72, "ceramic": 0.58}, "contact_angle_degrees": 131, "metal_surface_energy_J_per_m2": 3.21, "ceramic_surface_energy_mean_of_both_faces_J_per_m2": 1.43, "first_layer_above_highest_ceramic_atom_angstrom": 2.48, "first_layer_to_nearest_ceramic_atom": {"Re–Sr": {"least_angstrom": 3.22, "mean_angstrom": 3.49, "film_atoms": 12, "film_atoms_near_the_least": 7, "near_means_within_angstrom": 0.35}, "Re–O": {"least_angstrom": 1.87, "mean_angstrom": 3.31, "film_atoms": 12, "film_atoms_near_the_least": 2, "near_means_within_angstrom": 0.35}, "Re–Ti": {"least_angstrom": 4.49, "mean_angstrom": 5.17, "film_atoms": 12, "film_atoms_near_the_least": 2, "near_means_within_angstrom": 0.35}}, "in_the_top_angstrom_of_a_cell_of_the_bare_face": "1 O and 1 Sr", "area_angstrom2": 75.9, "film_principal_strains": [0.0012, -0.0366], "angle_as_laid_between_film_shortest_in_plane_bond_and_face_shortest_repeat_degrees": 14.0, "k_mesh": [5, 2, 1], "electron_barrier_with_HSE06_edges_eV": 0.25, "ceramic_HSE06_gap_on_its_mesh_eV": 3.36, "barrier_range_over_the_middle_atoms_eV": 1.18, "barrier_definition": "The bulk's HSE06 conduction edge, lined up on the electrostatic potential at the slab's middle atoms, less the slab's r²SCAN+rVV10 Fermi level. The range is the span of those atoms' line-ups. That span is between single sites of a thin, relaxed slab, and isn't the mean's error. In 173 test designs the innermost atoms alone moved the mean by at most about 0.25 eV.", "bulk_HSE06_and_r2SCAN_edges_seconds_on_16_CPUs": 19, "structure_relaxed_by_PET_MAD": {"cell_angstrom": [[3.897, 3.897, 0.0], [-11.691, 7.794, 0.0], [0.0, 0.0, 30.576]], "elements": ["Sr", "Sr", "Sr", "Sr", "Sr", "O", "O", "O", "O", "O", "Ti", "Ti", "Ti", "Ti", "Ti", "O", "O", "O", "O", "O", "O", "O", "O", "O", "O", "Sr", "Sr", "Sr", "Sr", "Sr", "O", "O", "O", "O", "O", "Ti", "Ti", "Ti", "Ti", "Ti", "O", "O", "O", "O", "O", "O", "O", "O", "O", "O", "Sr", "Sr", "Sr", "Sr", "Sr", "O", "O", "O", "O", "O", "Ti", "Ti", "Ti", "Ti", "Ti", "O", "O", "O", "O", "O", "O", "O", "O", "O", "O", "Re", "Re", "Re", "Re", "Re", "Re", "Re", "Re", "Re", "Re", "Re", "Re", "Re", "Re", "Re", "Re", "Re", "Re", "Re", "Re", "Re", "Re", "Re", "Re", "Re", "Re", "Re", "Re", "Re", "Re", "Re", "Re", "Re", "Re", "Re", "Re", "Re", "Re", "Re", "Re", "Re", "Re", "Re", "Re", "Re", "Re", "Re", "Re"], "positions_angstrom": [[-7.753, 7.75, 15.234], [-3.932, 3.926, 15.23], [-3.887, 7.794, 15.138], [-11.712, 7.825, 15.256], [0.02, 3.886, 15.257], [-5.855, 5.828, 15.207], [-1.831, 1.83, 15.216], [-2.121, 6.076, 15.852], [-5.593, 9.548, 15.859], [1.816, 2.078, 15.222], [-5.846, 5.846, 13.407], [-1.93, 1.935, 13.426], [-1.937, 5.836, 13.205], [-5.856, 9.756, 13.212], [-9.759, 9.764, 13.433], [-7.824, 5.846, 13.347], [-0.05, 5.864, 13.502], [-3.858, 5.847, 13.369], [-7.737, 9.734, 13.529], [0.002, 1.944, 13.202], [-5.841, 7.83, 13.371], [-1.956, 3.951, 13.511], [-5.843, 3.864, 13.346], [-9.722, 7.743, 13.518], [1.948, 3.897, 13.203], [-7.805, 7.805, 11.299], [-3.888, 3.887, 11.297], [-3.898, 7.794, 11.312], [-0.055, 0.055, 11.311], [0.055, 3.842, 11.312], [-5.839, 5.851, 11.347], [-2.02, 2.021, 11.344], [-1.919, 5.807, 11.39], [-5.888, 9.775, 11.396], [2.026, 1.874, 11.347], [-5.846, 5.846, 9.406], [-1.949, 1.949, 9.406], [-1.949, 5.846, 9.406], [-5.846, 9.743, 9.406], [1.948, 1.949, 9.406], [-7.794, 5.846, 9.406], [0.0, 5.846, 9.406], [-3.897, 5.846, 9.406], [-7.794, 9.743, 9.406], [0.0, 1.949, 9.406], [-5.846, 7.794, 9.406], [-1.949, 3.897, 9.406], [-5.846, 3.897, 9.406], [-9.743, 7.794, 9.406], [1.948, 3.897, 9.406], [-7.781, 7.809, 7.338], [-3.884, 3.912, 7.338], [-3.884, 7.809, 7.338], [0.014, 0.015, 7.338], [0.014, 3.912, 7.338], [-5.857, 5.836, 7.431], [-1.96, 1.939, 7.431], [-1.96, 5.836, 7.431], [-5.857, 9.734, 7.431], [1.937, 1.939, 7.431], [-5.798, 5.894, 5.595], [-1.901, 1.997, 5.595], [-1.901, 5.894, 5.595], [-5.798, 9.791, 5.595], [1.996, 1.997, 5.595], [-7.84, 5.808, 5.501], [-0.046, 5.808, 5.501], [-3.943, 5.808, 5.501], [-7.84, 9.705, 5.501], [-0.046, 1.911, 5.501], [-5.888, 7.754, 5.5], [-1.991, 3.857, 5.5], [-1.991, 7.754, 5.5], [-9.785, 7.754, 5.5], [1.906, 3.857, 5.5], [-9.388, 15.294, 18.446], [-6.787, 14.634, 18.397], [-11.335, 13.344, 18.446], [-8.728, 12.677, 18.396], [-6.104, 12.023, 18.442], [-3.53, 11.377, 18.427], [-0.912, 10.746, 18.426], [-4.168, 13.955, 18.441], [-5.536, 9.482, 17.726], [-2.88, 8.775, 18.421], [-11.987, 15.94, 18.419], [-9.987, 17.825, 17.719], [-10.875, 14.83, 20.608], [-8.271, 14.18, 20.594], [-8.942, 16.794, 20.581], [-10.226, 12.224, 20.594], [-7.632, 11.585, 20.592], [-5.028, 10.902, 20.58], [-2.416, 10.269, 20.601], [-5.672, 13.523, 20.605], [-3.051, 12.878, 20.584], [-4.394, 8.352, 20.548], [-13.484, 15.452, 20.563], [-11.499, 17.438, 20.568], [-9.366, 15.268, 22.85], [-6.768, 14.618, 22.85], [-11.315, 13.319, 22.85], [-8.717, 12.67, 22.85], [-6.119, 12.02, 22.85], [-3.521, 11.371, 22.85], [-0.923, 10.721, 22.85], [-4.17, 13.969, 22.85], [-5.469, 9.422, 22.85], [-2.871, 8.773, 22.85], [-11.964, 15.917, 22.85], [-10.016, 17.866, 22.85], [-10.882, 14.835, 25.076], [-8.284, 14.185, 25.076], [-8.933, 16.783, 25.076], [-10.232, 12.237, 25.076], [-7.634, 11.587, 25.076], [-5.036, 10.938, 25.076], [-2.438, 10.288, 25.076], [-5.686, 13.536, 25.076], [-3.088, 12.886, 25.076], [-4.387, 8.34, 25.076], [-13.48, 15.484, 25.076], [-11.531, 17.433, 25.076]]}, "structure_relaxed_by_DFT": {"cell_angstrom": [[3.897, 3.897, 0.0], [-11.691, 7.794, 0.0], [0.0, 0.0, 30.576]], "elements": ["Sr", "Sr", "Sr", "Sr", "Sr", "O", "O", "O", "O", "O", "Ti", "Ti", "Ti", "Ti", "Ti", "O", "O", "O", "O", "O", "O", "O", "O", "O", "O", "Sr", "Sr", "Sr", "Sr", "Sr", "O", "O", "O", "O", "O", "Ti", "Ti", "Ti", "Ti", "Ti", "O", "O", "O", "O", "O", "O", "O", "O", "O", "O", "Sr", "Sr", "Sr", "Sr", "Sr", "O", "O", "O", "O", "O", "Ti", "Ti", "Ti", "Ti", "Ti", "O", "O", "O", "O", "O", "O", "O", "O", "O", "O", "Re", "Re", "Re", "Re", "Re", "Re", "Re", "Re", "Re", "Re", "Re", "Re", "Re", "Re", "Re", "Re", "Re", "Re", "Re", "Re", "Re", "Re", "Re", "Re", "Re", "Re", "Re", "Re", "Re", "Re", "Re", "Re", "Re", "Re", "Re", "Re", "Re", "Re", "Re", "Re", "Re", "Re", "Re", "Re", "Re", "Re", "Re", "Re"], "positions_angstrom": [[-7.739, 7.745, 15.183], [-3.931, 3.936, 15.19], [-3.881, 7.787, 15.12], [-11.721, 7.83, 15.222], [0.03, 3.872, 15.234], [-5.846, 5.836, 15.17], [-1.841, 1.84, 15.206], [-2.126, 6.052, 15.807], [-5.623, 9.548, 15.799], [1.831, 2.063, 15.208], [-5.839, 5.844, 13.376], [-1.929, 1.932, 13.407], [-1.934, 5.836, 13.197], [-5.849, 9.751, 13.199], [-9.756, 9.76, 13.41], [-7.824, 5.844, 13.32], [-0.045, 5.857, 13.465], [-3.859, 5.846, 13.327], [-7.741, 9.731, 13.478], [0.002, 1.946, 13.196], [-5.839, 7.827, 13.328], [-1.954, 3.946, 13.47], [-5.843, 3.863, 13.319], [-9.726, 7.745, 13.473], [1.952, 3.896, 13.197], [-7.805, 7.806, 11.297], [-3.883, 3.884, 11.296], [-3.895, 7.794, 11.308], [-0.048, 0.049, 11.311], [0.051, 3.847, 11.313], [-5.843, 5.846, 11.325], [-2.016, 2.016, 11.328], [-1.914, 5.809, 11.373], [-5.882, 9.776, 11.375], [2.018, 1.88, 11.329], [-5.846, 5.846, 9.406], [-1.949, 1.949, 9.406], [-1.949, 5.846, 9.406], [-5.846, 9.743, 9.406], [1.948, 1.949, 9.406], [-7.794, 5.846, 9.406], [0.0, 5.846, 9.406], [-3.897, 5.846, 9.406], [-7.794, 9.743, 9.406], [0.0, 1.949, 9.406], [-5.846, 7.794, 9.406], [-1.949, 3.897, 9.406], [-5.846, 3.897, 9.406], [-9.743, 7.794, 9.406], [1.948, 3.897, 9.406], [-7.781, 7.809, 7.338], [-3.884, 3.912, 7.338], [-3.884, 7.809, 7.338], [0.014, 0.015, 7.338], [0.014, 3.912, 7.338], [-5.857, 5.836, 7.431], [-1.96, 1.939, 7.431], [-1.96, 5.836, 7.431], [-5.857, 9.734, 7.431], [1.937, 1.939, 7.431], [-5.798, 5.894, 5.595], [-1.901, 1.997, 5.595], [-1.901, 5.894, 5.595], [-5.798, 9.791, 5.595], [1.996, 1.997, 5.595], [-7.84, 5.808, 5.501], [-0.046, 5.808, 5.501], [-3.943, 5.808, 5.501], [-7.84, 9.705, 5.501], [-0.046, 1.911, 5.501], [-5.888, 7.754, 5.5], [-1.991, 3.857, 5.5], [-1.991, 7.754, 5.5], [-9.785, 7.754, 5.5], [1.906, 3.857, 5.5], [-9.421, 15.302, 18.433], [-6.791, 14.633, 18.409], [-11.354, 13.368, 18.432], [-8.718, 12.662, 18.428], [-6.083, 12.009, 18.404], [-3.535, 11.373, 18.389], [-0.94, 10.728, 18.42], [-4.165, 13.928, 18.406], [-5.511, 9.443, 17.663], [-2.881, 8.792, 18.418], [-12.009, 15.947, 18.384], [-10.028, 17.856, 17.686], [-10.886, 14.83, 20.579], [-8.28, 14.183, 20.532], [-8.948, 16.791, 20.49], [-10.238, 12.224, 20.531], [-7.629, 11.575, 20.53], [-5.024, 10.884, 20.494], [-2.404, 10.248, 20.592], [-5.67, 13.513, 20.525], [-3.042, 12.865, 20.495], [-4.402, 8.348, 20.505], [-13.492, 15.434, 20.498], [-11.491, 17.434, 20.499], [-9.376, 15.268, 22.828], [-6.778, 14.618, 22.828], [-11.324, 13.319, 22.828], [-8.726, 12.67, 22.828], [-6.128, 12.02, 22.828], [-3.53, 11.371, 22.828], [-0.932, 10.721, 22.828], [-4.18, 13.969, 22.828], [-5.478, 9.422, 22.828], [-2.88, 8.773, 22.828], [-11.974, 15.917, 22.828], [-10.025, 17.866, 22.828], [-10.891, 14.835, 25.053], [-8.293, 14.185, 25.053], [-8.942, 16.783, 25.053], [-10.242, 12.237, 25.053], [-7.644, 11.587, 25.053], [-5.045, 10.938, 25.053], [-2.447, 10.288, 25.053], [-5.695, 13.536, 25.053], [-3.097, 12.886, 25.053], [-4.396, 8.34, 25.053], [-13.489, 15.484, 25.053], [-11.54, 17.433, 25.053]]}, "notes_on_the_results": {"warnings": ["This interface has reacted: the film has pulled 2 O out of place, breaking each one's shortest bond to the ceramic. So these works are not those of an intact interface.", "The ceramic's top, from which the height is taken, is at its highest O, and 0.56 Å above the bare face's. Of the atoms in its outer 1 Å, 2 of 5 O have risen by 0.56 Å and 4 of 5 Sr have risen by 0.15 to 0.20 Å. The rest have kept their heights within 0.1 Å."]}, "run_times": ["search of a film's placings with PET-MAD (123 atoms): 217 s on 16 vCPUs (AMD EPYC).", "r²SCAN+rVV10 relaxation of a slab, 5 runs (48 to 123 atoms): 63 to 689 s each on 16 vCPUs (AMD EPYC).", "r²SCAN+rVV10 levels of a slab (123 atoms): 100 s on 16 vCPUs (Intel Xeon)."]}